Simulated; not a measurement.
{"formula": "La2YRhPd2Sn3", "space_group": "Amm2", "property": "Mössbauer parameters", "of": {"nucleus": "119Sn"}, "method": {"name": "r²SCAN", "program": "dft", "known_error": "In our tests its isomer shifts missed 27 measured ones by 0.12 mm/s on average, and its splittings were typically a quarter off, and too large for tin(II)."}, "notes": ["The parameters are for atoms at rest. Velocities are for the γ ray of 23.87 keV. The splitting has the sign of eQVzz, for the excited level's tabulated quadrupole moment Q of −132 mb (Stone, IAEA, INDC(NDS)-0833, 2021). A site's number counts its element's sites in the structure's order.", "The isomer shift is against CaSnO₃ or SnO₂, from the density at the nucleus by a straight line that is fitted to the measured shifts of 27 sites. How well it ranks similar crystals hasn't been tested.", "Spin–orbit coupling is left out, which can move the gradients at and beside Sn. In our tests it moved some heavy elements' by next to nothing, and Bi's in Bi₂Se₃ by over half.", "Where the asymmetry is near 1, the signs and Vzz's axis say little."], "structure": {"cell": {"a": 4.129, "b": 13.231, "c": 7.574}, "sites": [["La", "4d", 0, 0.2061, 0], ["Y", "2a", 0, 0, 0.3871], ["Rh", "2a", 0, 0, 0.7865], ["Pd", "4e", 0.5, 0.1623, 0.2936], ["Sn", "2b", 0.5, 0, 0.0425], ["Sn", "4e", 0.5, 0.1212, 0.666]], "relaxed_in": "r²SCAN", "starting_structure": "a calculated one from the Open Quantum Materials Database"}, "values": {"sites": {"Sn1": {"isomer_shift_mm_per_s": 1.73, "quadrupole_splitting_mm_per_s": -0.92, "Vzz_1e21_V_per_m2": 11.1, "asymmetry": 0.03, "Vzz_axis": "along c"}, "Sn2": {"isomer_shift_mm_per_s": 1.75, "quadrupole_splitting_mm_per_s": -0.82, "Vzz_1e21_V_per_m2": 8.78, "asymmetry": 0.91, "Vzz_axis": "at 49° to its shortest bond (to Rh)"}}, "mean_isomer_shift_mm_per_s": 1.75}, "ground_state": {"method": "r²SCAN", "program": "dft", "energy_above_hull_meV_per_atom": 12, "magnetic_order": "none"}, "notes_on_the_results": {"notes": ["By Löwdin's projections, Sn1's valence shell holds 1.35 s and 2.93 p electrons, of which the p orbital along the axis of Vzz holds 0.89 electrons, and the two across it 1.02 each on average; Sn2's valence shell holds 1.35 s and 2.91 p electrons, of which the p orbital along the axis of Vzz holds 0.87 electrons, and the two across it 1.02 each on average. These counts move charge from anions to cations, so they compare only between sites with like neighbours, and to about 0.03 electron. In our tests an imbalance of under 0.2 electron followed the gradient poorly. In a few test crystals an s electron was worth about +3.6 mm/s of shift, and a p electron −0.4."]}, "run_times": {"this_property": ["r²SCAN single point with electric field gradients, 2 runs (9 atoms): 24 s (960 k-points) and 38 s (1,920 k-points) on 16 vCPUs (AMD EPYC).", "r²SCAN single point (9 atoms, 480 k-points): 46 s on 4 vCPUs (AMD EPYC).", "Together these used 20 vCPU-minutes."]}}